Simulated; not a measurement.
{"formula": "MgMo2Si2", "space_group": "P4/mbm", "property": "surface energy and work function", "of": {"face": "(1 1 0)", "terminations": ["half a plane of Mg, with Mo at 0.78 Å beneath it as cut", "half a plane of Mg, with Mo at 0.78 Å beneath it as cut"]}, "method": {"name": "r²SCAN on a slab", "program": "dft", "known_error": "In our r²SCAN tests, work functions were 0.2 eV too low on average and up to 0.7 (37 faces of 16 crystals), and five elements' mean surface energies within 21% of measurement; compounds' are untested."}, "notes": ["The surface stress is rough: in our test on one face of a metal, it went from 0.8 to 1.9 N/m with the mesh and the thickness.", "The cut leaves half of one plane on each side, and a face that ends in a whole plane can have very different values.", "The cut breaks 25.8 Mg–Mo (2.97 Å), 12.9 Mg–Si (2.60 Å) and 12.9 Mo–Si (2.53 Å) bonds per nm², for the two new faces together.", "The slab's two sides end in the same planes, but their atoms may lie differently, so its energy and stress are their means, and any pair of numbers has one for each.", "The slab is bare and stoichiometric. A learned potential (PET-OMat) chose its cut and starting positions, from which r²SCAN relaxed it, with its middle held. A reconstruction may have been missed, and no other thickness was tried."], "caution": "The crystal's structure or ground state is in some doubt; see the notes after the results.", "values": {"mean_surface_energy_J_per_m2": 2.27, "work_function_eV": [3.89, 3.55], "mean_tensile_surface_stress_averaged_over_directions_N_per_m": 1.7, "outer_atoms_move_out_from_slab_middle_A": [{"Mg": 0.12}, {"Mg": 0.11}]}, "structure": {"cell": {"a": 6.605, "c": 3.324}, "sites": [["Mg", "2a", 0, 0, 0], ["Mo", "4h", 0.1668, 0.6668, 0.5], ["Si", "4g", 0.3716, 0.8716, 0]], "relaxed_in": "r²SCAN", "starting_structure": "a calculated one from the Alexandria database", "slab": {"atoms": 60, "thickness_A": 14.0, "surface_cell": {"a": 3.32, "b": 18.68, "gamma": 90.0}}}, "ground_state": {"method": "r²SCAN", "program": "dft", "energy_above_hull_meV_per_atom": 3, "magnetic_order": "none"}, "notes_on_the_results": {"notes": ["Another cut of this face gives 2.24 J/m², as the mean of its two sides.", "Another cut of this face gives 2.28 J/m².", "The remaining notes are on the crystal's structure and ground state.", "The ground state's bands, in r²SCAN, touch or overlap only slightly, and that functional can close a real gap."]}, "run_times": {"this_property": ["The learned potential PET-OMat, first guess at the structure, which DFT may not use (10 atoms): 12 s on 4 vCPUs (AMD EPYC).", "The learned potential PET-OMat, screening and relaxations of candidate slabs, 4 runs (at most 112 atoms): from 29 s (1 face) to 3.1 min (11 faces) on 16 vCPUs, summing to 5.1 min.", "r²SCAN relaxation in a fixed cell, 7 runs (cell with vacuum): from 24 s (40 atoms, 33 k-points, 6 steps) to 2.4 min (60 atoms, 22 k-points, 6 steps) on 16 vCPUs, summing to 6.4 min.", "r²SCAN single point, 12 runs: from 8 s (10 atoms, 1,530 k-points) to 96 s (40 atoms, 81 k-points, cell with vacuum) on 16 vCPUs, summing to 7.7 min.", "Together these used 5.1 vCPU-hours.", "These runs were for 7 cuts of its faces together."]}}